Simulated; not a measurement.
{"formula": "SnGe2Se3", "space_group": "P3m1", "property": "infrared spectrum", "method": {"name": "r²SCAN+rVV10, from the harmonic vibrations at Γ and the Born charges, with the response to a field in r²SCAN", "program": "dft", "known_error": "In our tests of r²SCAN on 200 measured infrared and Raman lines of 41 crystals, half of the frequencies were within 1.6% and nine in ten within 7%, soft ones worst, but no intensity was compared with a measurement."}, "notes": ["By symmetry, the optical modes are 5A1 + 5E, seen in both Raman and infrared spectra.", "Only a few kinds of bond are examined in naming a mode's motion, so it may also stretch others.", "The lines are at their harmonic, transverse frequencies. Stability away from Γ wasn't calculated. Intensities are areas, averaged over directions and for a mole of the formula as it's written. A relative one has the largest as 100. Brackets give the direction of the field that is absorbed. Only the main shares of the kinetic energy are given.", "The values leave out spin–orbit coupling."], "caution": "The crystal's structure or ground state is in some doubt; see the notes after the results.", "structure": {"cell": {"a": 4.005, "c": 10.487}, "sites": [["Sn", "1a", 0, 0, 0], ["Ge", "1b", "1/3", "2/3", 0.3425], ["Ge", "1c", "2/3", "1/3", 0.659], ["Se", "1a", 0, 0, 0.5326], ["Se", "1b", "1/3", "2/3", 0.8497], ["Se", "1c", "2/3", "1/3", 0.2155]], "relaxed_in": "r²SCAN+rVV10", "starting_structure": "a calculated one from the Open Quantum Materials Database"}, "values": {"infrared_active_lines": 10, "strongest_line_cm-1": 86, "its_intensity_km_per_mol": 3226, "total_intensity_km_per_mol": 4269, "highest_polar_longitudinal_frequency_cm-1": 202, "lines": [{"frequency_cm-1": 52, "symmetry": "E (⊥ c)", "relative_intensity": 5, "raman_active": true, "kinetic_energy": "Ge 38%, Sn 34%, Se 27%"}, {"frequency_cm-1": 61, "symmetry": "E (⊥ c)", "relative_intensity": 0, "raman_active": true, "kinetic_energy": "Ge 63%, Se 32%"}, {"frequency_cm-1": 84, "symmetry": "A1 (∥ c)", "relative_intensity": 0, "raman_active": true, "kinetic_energy": "Se 52%, Sn 31%, Ge 16%", "motion": "stretches Sn–Se"}, {"frequency_cm-1": 86, "symmetry": "E (⊥ c)", "relative_intensity": 100, "raman_active": true, "kinetic_energy": "Se 53%, Ge 26%, Sn 21%", "motion": "stretches Ge–Se"}, {"frequency_cm-1": 95, "symmetry": "A1 (∥ c)", "relative_intensity": 0, "raman_active": true, "kinetic_energy": "Se 60%, Ge 37%"}, {"frequency_cm-1": 140, "symmetry": "E (⊥ c)", "relative_intensity": 0, "raman_active": true, "kinetic_energy": "Se 73%, Sn 16%", "motion": "stretches Sn–Se and Ge–Se"}, {"frequency_cm-1": 143, "symmetry": "A1 (∥ c)", "relative_intensity": 26, "raman_active": true, "kinetic_energy": "Se 54%, Ge 28%, Sn 18%", "motion": "stretches Ge–Se and Sn–Se"}, {"frequency_cm-1": 150, "symmetry": "E (⊥ c)", "relative_intensity": 0, "raman_active": true, "kinetic_energy": "Se 68%, Ge 31%", "motion": "stretches Ge–Se"}, {"frequency_cm-1": 194, "symmetry": "A1 (∥ c)", "relative_intensity": 0, "raman_active": true, "kinetic_energy": "Se 47%, Ge 29%, Sn 24%"}, {"frequency_cm-1": 202, "symmetry": "A1 (∥ c)", "relative_intensity": 0, "raman_active": true, "kinetic_energy": "Ge 61%, Se 39%", "motion": "stretches Ge–Se"}]}, "ground_state": {"method": "r²SCAN+rVV10", "program": "dft", "energy_above_hull_meV_per_atom": 63, "magnetic_order": "none"}, "notes_on_the_results": {"notes": ["The Born charges, as means over directions and each element's atoms, are 4.24 for Sn, 4.43 for Ge and −4.37 for Se. A line's dipole needn't follow from the mean Born charges, since their principal values run from 3.03 to 5.10 for Ge and from −5.07 to −3.11 for Se.", "The remaining notes are on the crystal's structure and ground state.", "In r²SCAN+rVV10, a gap as narrow as this crystal's is often half the real one, or less."]}, "run_times": {"this_property": ["r²SCAN+rVV10 finite-difference Γ-point phonons with their ground state (6 atoms, 243 k-points): 76 s on 16 vCPUs (Intel Xeon).", "r²SCAN DFPT permittivity and Born charges with their ground state (6 atoms, 243 k-points, 1,125-point k-mesh for the density and further k-points of its own for the field's response): 2.0 min on 16 vCPUs (AMD EPYC).", "Together these used 53 vCPU-minutes."]}}